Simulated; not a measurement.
{"title": "an adsorbed Ru atom taking O from the terrace, and leaving as RuO, on Ru(10-10) with 1 O on the cell's terrace", "sort": "a metal adatom's uptake of a ligand, and its desorption", "process": "chemical etching, by neutral molecules or atoms in a vacuum, with no ions, light or solvent", "equation": "*Ru + *O → RuO(g)", "notation": "A star marks an atom or group that is bound to the metal, and (g) one molecule in the gas. The adatom is written with every ligand that touches it, whether or not that also touches the terrace.", "surface": "Ru(10-10), with one Ru adatom as *Ru, and 1 further O on the terrace in each cell (1.1 per nm²). A learned potential relaxed 240 arrangements, and DFT 3 of the lowest that have just those ligands on the adatom, a further O near it and a whole terrace. The lowest that kept those ligands and the terrace in DFT is used, and another form may be lower.", "series": [{"series": "A metal's adatom takes a ligand from the terrace and desorbs (the element that it takes: O; the atoms of that element that it already has: 0; its other ligands, which are O atoms: 0; the atoms of that element on the cell's terrace: 1)", "what_changes": "the metal and its face", "here": "Ru on Ru(10-10)"}, {"series": "A metal's adatom takes a ligand from the terrace and desorbs (the metal and its face: Ru on Ru(10-10); the atoms of that element that it already has: 0; its other ligands, which are O atoms: 0; the atoms of that element on the cell's terrace: 1)", "what_changes": "the element that it takes", "here": "O"}, {"series": "A metal's adatom takes a ligand from the terrace and desorbs (the metal and its face: Ru on Ru(10-10); the element that it takes: O; its other ligands, which are O atoms: 0; the atoms of that element on the cell's terrace: 1)", "what_changes": "the atoms of that element that it already has", "here": 0}], "method": {"slab": "The slab was cut from the bulk crystal, with 8 atomic layers. The lowest 4 are held at the bulk's places. For this record DFT relaxed all but the 32 held atoms of the slab's 66 (Ru₆₅O), in a periodic cell of 10.79 by 10.07 Å at 122° (0.92 nm²) that is 22.5 Å high.", "dft": "Plane-wave PAW DFT, with a cutoff of 540 eV (around which the plane waves fade out), a 3×3 mesh of k-points centred on Γ, Gaussian smearing of 0.2 eV and a dipole correction. Each gas is one molecule in a box, at the same cutoff. Structures were converged on r²SCAN+rVV10's own forces, to 0.03 eV/Å unless a doubt says otherwise, by our optimiser, in which a learned potential only chooses the next point. Each energy is then a single point with a search for lower electronic states, magnetic ones included.", "search": "Paths were searched with the potential PET-MAD (PET-MAD-S 1.6, learned from r²SCAN without spin), with D3(BJ) added. From 2 choices of reacting atoms it relaxed 94 poses with the bonds half made, tried to climb from 1 of them to saddles, and drove the bonds from 10 other starts, and found 10 paths, repeats included. The choices were of these sorts: with O pulled along the terrace; with O pulled off the terrace. 3 of the lowest paths were then tried in DFT. Each saddle has a negative curvature in DFT, and was followed down on both sides. A lower path, or another reaction altogether, may exist. Beside those counts, a second search from 21 new starts, with another learned potential, offered DFT one further path. Lastly, a learned potential tried 142 hops, turns and uptakes, in search of a lower route, with any minima that the terrace's symmetry or an exchange of like atoms relates taken as one. DFT sized 1 route, by a few steps of relaxation at new minima, and across the proposed modes of new saddles. The record gives the best that DFT then followed, with each saddle converged and followed down on both sides. Not every saddle's vibrations were calculated, and at those without, only a few directions were tested for a second negative curvature.", "zero_point_terms": "They are harmonic, from the vibrations of 9 atoms at and around the reacting bonds, with all the others held.", "warnings": "The optimiser's points go through the program's interface for dynamics, which can warn of a trajectory's energy whenever the search jumps to an unrelated structure. A real change of electronic state at a given structure shows against its single point, and is then listed as a doubt."}, "known_errors": ["This sort of step hasn't been checked against measurements. In a related check of 14 measured bonds of H, O, Cl and I atoms to metals, r²SCAN+rVV10 overbound by a mean 12% (28% in the four with a halogen), where RPBE erred by 5%.", "In 25 such steps whose site and path were searched again, from other seeds and harder, the barrier moved by a mean 0.09 eV (16%). It fell by 0.1 to 0.2 eV in four, and rose by 0.1 to 0.5 eV in six. ", "Energies are electronic ones, extrapolated to no smearing, with no zero-point, thermal or entropy terms and no spin–orbit coupling. They hold for this slab and coverage, and the slab's size wasn't varied for this case.", "The adatom stands for one that a step edge, an ion or earlier etching has supplied, and the cost of making it isn't included. Real metals often etch through a thicker reacted layer, or as dimers and trimers, which weren't calculated."], "doubts": ["The leaving molecule has an open shell, for which semilocal DFT without spin–orbit coupling is less sure. That bears only on the energies to the gas.", "Some of these results are doubtful; see the notes after them."], "reacting_bonds": {"mechanism_searched": "The adatom binds one more O, which may also stay bound to the terrace. The path ends at the adsorbed RuO, if that has a minimum, and the desorption is then given only as an energy.", "bonds_to_form": ["Ru65–O66"], "bonds_free_to_break_or_stay": ["Ru52–O66", "Ru58–O66", "Ru60–O66"]}, "outcome": "4 saddles were found on the path. The step's largest rise is from the surface before the step to the products apart. The barrier's saddle is that of the approach across the terrace, with the new bond's atoms still 4.2 Å apart. The new bond forms over another saddle than the barrier's, which r²SCAN+rVV10 puts at +0.44 eV from the surface before the step. At the path's end the new ligand is on 2 terrace atoms.", "values": [{"quantity": "barrier", "definition": "The energy of saddle 3 less that of the surface before the step. It's the path's largest rise from a minimum to a later saddle.", "eV": {"r²SCAN+rVV10": 0.49, "rev-vdW-DF2": 0.55, "RPBE": 0.48}, "agreement": "The slab's 2 methods with dispersion span 0.06 eV, or 12% of r²SCAN+rVV10's value.", "zero_point_term_to_add_eV": {"r²SCAN+rVV10": -0.01}}, {"quantity": "reverse barrier", "definition": "The energy of saddle 3 less that of the path's end. It's the largest such rise on the way back from the path's end, from a minimum that has the new bond, and before any clearly lower one that lacks it.", "eV": {"r²SCAN+rVV10": 0.45, "rev-vdW-DF2": 0.56, "RPBE": 0.52}, "agreement": "The slab's 2 methods with dispersion span 0.11 eV, or 24% of r²SCAN+rVV10's value.", "zero_point_term_to_add_eV": {"r²SCAN+rVV10": 0.0}}, {"quantity": "largest rise", "definition": "Each method's own largest rise from one state to a later one, between the reactants and the products, among the states that it calculated. In r²SCAN+rVV10 it's from the surface before the step to the products apart.", "eV": {"r²SCAN+rVV10": 6.18, "rev-vdW-DF2": 6.51, "RPBE": 5.22}, "agreement": "The slab's 2 methods with dispersion span 0.33 eV, or 5% of r²SCAN+rVV10's value.", "zero_point_term_to_add_eV": {"r²SCAN+rVV10": -0.06}}, {"quantity": "reaction energy", "definition": "The energy of the products apart less that of the surface before the step. It's negative where the step releases energy. The surface after was relaxed from an earlier path's end, and may not be in its lowest form.", "eV": {"r²SCAN+rVV10": 6.18, "rev-vdW-DF2": 6.5, "RPBE": 5.18}, "agreement": "The slab's 2 methods with dispersion agree on the sign, and span 0.32 eV, or 5% of r²SCAN+rVV10's value. RPBE, without dispersion, has the same sign as r²SCAN+rVV10.", "zero_point_term_to_add_eV": {"r²SCAN+rVV10": -0.06}}, {"quantity": "reaction energy before anything leaves", "definition": "The energy of the path's end less that of the surface before the step. The path's end may not be the adsorbed product's lowest form.", "eV": {"r²SCAN+rVV10": 0.04, "rev-vdW-DF2": -0.01, "RPBE": -0.04}, "agreement": "The slab's 2 methods with dispersion lie on both sides of zero, and span 0.05 eV. RPBE, without dispersion, has the opposite sign to r²SCAN+rVV10.", "zero_point_term_to_add_eV": {"r²SCAN+rVV10": -0.01}}, {"quantity": "desorption energy of what leaves", "definition": "The energy of the products apart less that of the path's end. It includes the surface's relaxation afterwards, and no barrier to it was searched for. The path's end may not be the adsorbed product's lowest form.", "eV": {"r²SCAN+rVV10": 6.14, "rev-vdW-DF2": 6.51, "RPBE": 5.22}, "agreement": "The slab's 2 methods with dispersion agree on the sign, and span 0.37 eV, or 6% of r²SCAN+rVV10's value. RPBE, without dispersion, has the same sign as r²SCAN+rVV10.", "zero_point_term_to_add_eV": {"r²SCAN+rVV10": -0.04}}], "rate_constants": {"about": "log₁₀ of rates in s⁻¹ over one saddle at one site, by harmonic transition-state theory. Each takes its method's energies, and r²SCAN+rVV10's quantum vibrations of the atoms that the zero-point terms cover, with those under 50 cm⁻¹ raised to that. The spread is that of the methods with dispersion. It isn't the whole error, since tunnelling, other paths, anharmonic motion and the other atoms' entropy are left out. None is given where a barrier is too low for the theory, or from a molecule that the method binds by under 3kT. They haven't been checked against measurements, and aren't rates of growth or etching.", "tables": [{"of": "From the surface before the step over saddle 3. The products lie above this saddle, so the whole step can be far slower.", "rates": [{"celsius": 25, "log10_per_second": {"r²SCAN+rVV10": 4.5, "rev-vdW-DF2": 3.6, "RPBE": 4.7}, "spread_in_decades": 0.9}, {"celsius": 250, "log10_per_second": {"r²SCAN+rVV10": 8.1, "rev-vdW-DF2": 7.5, "RPBE": 8.2}, "spread_in_decades": 0.6}, {"celsius": 600, "log10_per_second": {"r²SCAN+rVV10": 9.9, "rev-vdW-DF2": 9.6, "RPBE": 10.0}, "spread_in_decades": 0.3}]}, {"of": "Backwards from the path's end over saddle 3.", "rates": [{"celsius": 25, "log10_per_second": {"r²SCAN+rVV10": 5.0, "rev-vdW-DF2": 3.2, "RPBE": 3.8}, "spread_in_decades": 1.8}, {"celsius": 250, "log10_per_second": {"r²SCAN+rVV10": 8.3, "rev-vdW-DF2": 7.2, "RPBE": 7.6}, "spread_in_decades": 1.1}, {"celsius": 600, "log10_per_second": {"r²SCAN+rVV10": 10.0, "rev-vdW-DF2": 9.4, "RPBE": 9.6}, "spread_in_decades": 0.6}]}]}, "notes": ["A separate search found no form of the adsorbed product that lies more than 0.05 eV below the path's end in r²SCAN+rVV10.", "rev-vdW-DF2's values are less sure, since the program warned of the leaving gas and saddle 3 (unconfirmed state).", "In rev-vdW-DF2 the atoms' moments differ much from r²SCAN+rVV10's in the surface before the step, the surface after the step, saddle 1, saddle 2, saddle 3, saddle 4 and the path's end.", "RPBE's values are less sure, since the program warned of the leaving gas and saddle 3 (unconfirmed state).", "In RPBE the atoms' moments differ much from r²SCAN+rVV10's in the surface before the step, the surface after the step, saddle 1, saddle 2, saddle 3, saddle 4 and the path's end."], "states": {"about": "All of these are r²SCAN+rVV10's, unless a key names another method. An atom's number is its place in the cell, and a bonded neighbour is any atom within about 1.3 times the sum of the covalent radii, which at a saddle can be a mere contact. Energies count from the surface before the step, with any arriving gas far away. An imaginary wavenumber is from DFT's curvature along a direction that the optimiser's model gave, so its size is a lower limit. Atoms' moments are Hirshfeld's. Where a molecule has no bound empty level, its LUMO is a state of its box. A d band's centre is taken from 10 eV below the Fermi level to 5 eV above. The dipole is the whole cell's, and is positive where its positive end is on top.", "in_order": [{"state": "the surface before the step", "is": "a minimum", "energy_eV": 0.0, "lengths_Å": {"Ru65–O66": 4.22, "Ru52–O66": 3.56, "Ru58–O66": 1.98, "Ru60–O66": 1.99}, "bonded_neighbours_Å": {"Ru52": "10 Ru at 2.58 to 2.71", "Ru58": "O66 1.98, 8 Ru at 2.58 to 2.85", "Ru60": "O66 1.99, 8 Ru at 2.57 to 2.85", "Ru65": "Ru55 2.50, Ru63 2.52, Ru49 2.53, Ru62 2.54", "O66": "Ru58 1.98, Ru60 1.99, Ru53 2.05"}, "bader_charges_e": {"Ru52": -0.03, "Ru58": 0.25, "Ru60": 0.26, "Ru65": 0.02, "O66": -0.91}, "moments_muB": {"cell": 0.0, "Ru52": 0.04, "Ru58": -0.41, "Ru60": 0.37, "Ru65": -1.47, "O66": 0.0}, "work_function_eV": 4.63, "d_band_centres_from_the_fermi_level_eV": {"Ru52": -1.84, "Ru58": -1.78, "Ru60": -1.76, "Ru65": -1.48}, "cell's_moment_by_method_muB": {"r²SCAN+rVV10": 0.0, "rev-vdW-DF2": 0.0, "RPBE": 0.0}, "dipole_e_Å": 0.12}, {"state": "the path's start", "is": "a minimum", "energy_eV": 0.0, "lengths_Å": {"Ru65–O66": 4.22, "Ru52–O66": 3.56, "Ru58–O66": 1.98, "Ru60–O66": 1.99}}, {"state": "saddle 1", "is": "a saddle", "energy_eV": 0.14, "lengths_Å": {"Ru65–O66": 4.37, "Ru52–O66": 3.26, "Ru58–O66": 1.9, "Ru60–O66": 1.91}, "angles_deg": {"Ru52–O66–Ru65": 109, "Ru58–O66–Ru65": 146, "Ru60–O66–Ru65": 53}, "imaginary_wavenumber_per_cm": 150, "bonded_neighbours_Å": {"Ru52": "10 Ru at 2.59 to 2.73", "Ru58": "O66 1.90, 8 Ru at 2.56 to 2.93", "Ru60": "O66 1.91, 8 Ru at 2.55 to 2.93", "Ru65": "Ru55 2.51, Ru63 2.52, Ru49 2.53, Ru62 2.53", "O66": "Ru58 1.90, Ru60 1.91"}, "bader_charges_e": {"Ru52": -0.02, "Ru58": 0.31, "Ru60": 0.32, "Ru65": 0.02, "O66": -0.89}, "moments_muB": {"cell": 0.26, "Ru52": 0.03, "Ru58": -0.23, "Ru60": 0.23, "Ru65": -1.43, "O66": 0.0}, "work_function_eV": 4.69, "dipole_e_Å": 0.09, "other_bonds_since_the_reactants": "Ru53–O66 parted"}, {"state": "intermediate 1", "is": "a minimum", "energy_eV": 0.08, "lengths_Å": {"Ru65–O66": 4.55, "Ru52–O66": 3.03, "Ru58–O66": 1.88, "Ru60–O66": 1.89}, "other_bonds_since_the_reactants": "Ru53–O66 parted"}, {"state": "saddle 2", "is": "a saddle", "energy_eV": 0.19, "lengths_Å": {"Ru65–O66": 4.82, "Ru52–O66": 2.49, "Ru58–O66": 1.9, "Ru60–O66": 1.91}, "angles_deg": {"Ru52–O66–Ru65": 113, "Ru58–O66–Ru65": 121, "Ru60–O66–Ru65": 40}, "imaginary_wavenumber_per_cm": 170, "bonded_neighbours_Å": {"Ru52": "10 Ru at 2.61 to 2.72", "Ru58": "O66 1.90, 8 Ru at 2.57 to 2.92", "Ru60": "O66 1.91, 8 Ru at 2.56 to 2.92", "Ru65": "Ru55 2.51, Ru63 2.52, Ru62 2.52, Ru49 2.53", "O66": "Ru58 1.90, Ru60 1.91"}, "bader_charges_e": {"Ru52": 0.09, "Ru58": 0.3, "Ru60": 0.31, "Ru65": 0.02, "O66": -0.89}, "moments_muB": {"cell": -0.05, "Ru52": 0.04, "Ru58": -0.33, "Ru60": 0.22, "Ru65": -1.45, "O66": -0.01}, "work_function_eV": 4.69, "dipole_e_Å": 0.09, "other_bonds_since_the_reactants": "Ru53–O66 parted"}, {"state": "intermediate 2", "is": "a minimum", "energy_eV": 0.02, "lengths_Å": {"Ru65–O66": 5.18, "Ru52–O66": 2.03, "Ru58–O66": 2.0, "Ru60–O66": 2.01}, "other_bonds_since_the_reactants": "Ru53–O66 parted"}, {"state": "saddle 3", "is": "a saddle", "energy_eV": 0.49, "lengths_Å": {"Ru65–O66": 4.16, "Ru52–O66": 2.04, "Ru58–O66": 1.98, "Ru60–O66": 2.01}, "angles_deg": {"Ru52–O66–Ru65": 120, "Ru58–O66–Ru65": 97, "Ru60–O66–Ru65": 38}, "imaginary_wavenumber_per_cm": 22, "bonded_neighbours_Å": {"Ru52": "O66 2.04, 10 Ru at 2.63 to 2.74", "Ru58": "O66 1.98, 8 Ru at 2.58 to 2.85", "Ru60": "O66 2.01, 9 Ru at 2.56 to 2.85", "Ru65": "Ru55 2.34, Ru61 2.70, Ru63 2.80, Ru60 2.85, Ru62 2.96", "O66": "Ru58 1.98, Ru60 2.01, Ru52 2.04"}, "bader_charges_e": {"Ru52": 0.23, "Ru58": 0.25, "Ru60": 0.21, "Ru65": 0.07, "O66": -0.9}, "moments_muB": {"cell": -1.77, "Ru52": 0.09, "Ru58": -0.43, "Ru60": 0.2, "Ru65": -2.09, "O66": -0.01}, "work_function_eV": 4.67, "dipole_e_Å": 0.1, "other_bonds_since_the_reactants": "Ru61–Ru65 formed, and Ru49–Ru65 and Ru53–O66 parted"}, {"state": "intermediate 3", "is": "a minimum", "energy_eV": 0.18, "lengths_Å": {"Ru65–O66": 3.6, "Ru52–O66": 2.03, "Ru58–O66": 1.99, "Ru60–O66": 2.03}, "other_bonds_since_the_reactants": "Ru53–Ru65, Ru60–Ru65 and Ru61–Ru65 formed, and Ru49–Ru65, Ru53–O66, Ru62–Ru65 and Ru63–Ru65 parted"}, {"state": "saddle 4", "is": "a saddle", "energy_eV": 0.44, "lengths_Å": {"Ru65–O66": 3.07, "Ru52–O66": 2.59, "Ru58–O66": 1.89, "Ru60–O66": 1.96}, "angles_deg": {"Ru52–O66–Ru65": 126, "Ru58–O66–Ru65": 98, "Ru60–O66–Ru65": 58}, "imaginary_wavenumber_per_cm": 168, "bonded_neighbours_Å": {"Ru52": "10 Ru at 2.61 to 2.71", "Ru58": "O66 1.89, 8 Ru at 2.57 to 2.85", "Ru60": "O66 1.96, 9 Ru at 2.58 to 2.85", "Ru65": "Ru61 2.45, Ru55 2.52, Ru53 2.53, Ru60 2.62", "O66": "Ru58 1.89, Ru60 1.96"}, "bader_charges_e": {"Ru52": 0.08, "Ru58": 0.32, "Ru60": 0.26, "Ru65": 0.08, "O66": -0.89}, "moments_muB": {"cell": -0.53, "Ru52": 0.03, "Ru58": 0.26, "Ru60": -0.11, "Ru65": -1.56, "O66": 0.0}, "work_function_eV": 4.66, "dipole_e_Å": 0.11, "other_bonds_since_the_reactants": "Ru53–Ru65 and Ru61–Ru65 formed, and Ru49–Ru65, Ru53–O66, Ru62–Ru65 and Ru63–Ru65 parted"}, {"state": "the path's end", "is": "a minimum", "energy_eV": 0.04, "lengths_Å": {"Ru65–O66": 2.03, "Ru52–O66": 3.44, "Ru58–O66": 2.01, "Ru60–O66": 2.05}, "bonded_neighbours_Å": {"Ru52": "10 Ru at 2.59 to 2.69", "Ru58": "O66 2.01, 8 Ru at 2.62 to 2.74", "Ru60": "O66 2.05, 9 Ru at 2.52 to 2.70", "Ru65": "O66 2.03, Ru53 2.48, Ru60 2.52, Ru61 2.54, Ru55 2.57", "O66": "Ru58 2.01, Ru65 2.03, Ru60 2.05"}, "bader_charges_e": {"Ru52": -0.01, "Ru58": 0.24, "Ru60": 0.2, "Ru65": 0.29, "O66": -0.92}, "moments_muB": {"cell": -0.96, "Ru52": 0.03, "Ru58": -0.11, "Ru60": 0.22, "Ru65": -1.04, "O66": -0.03}, "work_function_eV": 4.76, "dipole_e_Å": 0.06, "other_bonds_since_the_reactants": "Ru53–Ru65, Ru60–Ru65 and Ru61–Ru65 formed, and Ru49–Ru65, Ru53–O66, Ru62–Ru65 and Ru63–Ru65 parted"}, {"state": "the surface after the step", "is": "a minimum", "bonded_neighbours_Å": {"Ru52": "10 Ru at 2.61 to 2.70", "Ru58": "8 Ru at 2.60 to 2.70", "Ru60": "8 Ru at 2.60 to 2.70"}, "bader_charges_e": {"Ru52": -0.03, "Ru58": -0.05, "Ru60": -0.05}, "moments_muB": {"cell": 0.0, "Ru52": 0.0, "Ru58": -0.77, "Ru60": 0.77}, "work_function_eV": 4.86, "cell's_moment_by_method_muB": {"r²SCAN+rVV10": 0.0, "rev-vdW-DF2": 0.0, "RPBE": 0.0}, "dipole_e_Å": 0.01}, {"state": "the leaving gas", "is": "a molecule of RuO", "lengths_Å": {"Ru65–O66": 1.7}, "bonded_neighbours_Å": {"Ru65": "O66 1.70", "O66": "Ru65 1.70"}, "bader_charges_e": {"Ru65": 0.69, "O66": -0.69}, "moments_muB": {"molecule": 4.0, "Ru65": 3.35, "O66": 0.65}, "homo_lumo_gap_eV": {"r²SCAN+rVV10": 2.0}}]}, "structures": {"about": "Positions in Å of the reacting groups and the atoms that hold them, with the vacuum along +z. The minima and saddles are r²SCAN+rVV10's. The slab is periodic in its plane, so two bonded atoms may be printed a cell apart.", "the path's start": "Ru49 4.07 5.31 13.01; Ru52 -1.35 1.05 13.00; Ru53 -1.34 5.29 13.03; Ru55 1.36 5.34 13.00; Ru58 -2.77 3.17 13.75; Ru60 0.09 3.18 13.78; Ru61 0.01 7.45 13.72; Ru62 2.68 3.22 13.71; Ru63 2.70 7.43 13.71; Ru65 2.67 5.33 15.12; O66 -1.36 4.15 14.74", "saddle 1": "Ru49 4.07 5.31 13.01; Ru52 -1.35 1.05 12.99; Ru53 -1.34 5.31 13.01; Ru55 1.34 5.32 13.00; Ru58 -2.80 3.18 13.80; Ru60 0.12 3.19 13.83; Ru61 0.01 7.45 13.71; Ru62 2.68 3.22 13.72; Ru63 2.70 7.43 13.71; Ru65 2.68 5.34 15.12; O66 -1.36 3.67 14.93", "saddle 2": "Ru49 4.06 5.30 13.01; Ru52 -1.35 1.06 13.03; Ru53 -1.34 5.32 12.98; Ru55 1.32 5.29 13.00; Ru58 -2.80 3.18 13.80; Ru60 0.12 3.17 13.82; Ru61 0.00 7.44 13.71; Ru62 2.68 3.22 13.73; Ru63 2.69 7.41 13.72; Ru65 2.67 5.32 15.12; O66 -1.36 2.67 14.93", "saddle 3": "Ru49 4.07 5.31 13.02; Ru52 -1.34 1.08 13.06; Ru53 -1.37 5.33 13.01; Ru55 1.35 5.31 12.85; Ru58 -2.77 3.18 13.76; Ru60 0.07 3.23 13.78; Ru61 0.03 7.38 13.74; Ru62 2.64 3.25 13.74; Ru63 2.65 7.38 13.75; Ru65 1.24 5.43 15.18; O66 -1.36 2.21 14.76", "saddle 4": "Ru49 4.03 5.30 13.01; Ru52 -1.34 1.07 13.02; Ru53 -1.36 5.31 13.00; Ru55 1.36 5.30 13.01; Ru58 -2.78 3.19 13.82; Ru60 0.07 3.19 13.80; Ru61 0.01 7.43 13.70; Ru62 2.67 3.18 13.72; Ru63 2.68 7.45 13.71; Ru65 0.01 5.44 15.13; O66 -1.39 2.72 15.02", "the path's end": "Ru49 4.03 5.31 13.01; Ru52 -1.36 1.06 12.99; Ru53 -1.36 5.33 12.95; Ru55 1.36 5.32 13.04; Ru58 -2.66 3.23 13.83; Ru60 0.00 3.18 13.77; Ru61 -0.01 7.42 13.72; Ru62 2.71 3.18 13.71; Ru63 2.70 7.46 13.71; Ru65 -0.16 5.31 15.12; O66 -1.31 3.64 15.26"}, "notes_on_the_results": {"doubts": ["In r²SCAN+rVV10 this slab is slightly lower with weak magnetic moments, which are probably an artefact of the functional.", "At saddle 3 none of the step's own bonds is clearly forming or breaking: each is either well beyond a bond's length or little changed by the unstable mode, in which Ru65 moves most. So it's either a very loose saddle or that of another motion on the way, such as a group's turning. Values that rest on it are this path's, and a better path may lie lower.", "The program warned of the electronic state or energy of the leaving gas (unconfirmed state).", "The program warned of the electronic state or energy of saddle 1 (unconfirmed state).", "The program warned of the electronic state or energy of intermediate 1 (unconfirmed state).", "The single point of intermediate 3 has a force of 0.17 eV/Å, where the run that made its structure had 0.02.", "The program warned of the electronic state or energy of intermediate 3 (changed order, unconfirmed state).", "The single point of saddle 4 has a force of 0.13 eV/Å, where the run that made its structure had 0.01.", "The program warned of the electronic state or energy of saddle 4 (changed order).", "The program warned of the electronic state or energy of the path's end (unconfirmed state)."]}, "run_times": ["search for an adatom's site with the learned potential PET-MAD and D3(BJ), 2 runs (66 atoms): 352 to 429 s each on 16 vCPUs (AMD EPYC).", "r²SCAN+rVV10 relaxation, with the learned potential PET-MAD choosing the steps, 12 runs (64 to 66 atoms): 202 to 1,887 s each on 16 vCPUs (AMD EPYC, AMD EPYC 9755, Intel Xeon, Intel Xeon 6975P-C, Intel Xeon Platinum 8375C).", "r²SCAN+rVV10 single point, with a search for lower electronic states, 22 runs (64 to 66 atoms): 1,662 to 10,163 s each on 16 vCPUs (AMD EPYC, AMD EPYC 9755, Intel Xeon, Intel Xeon 6975P-C).", "r²SCAN+rVV10 relaxations of a molecule in the DFT code, from several shapes and spins (2 atoms): 1,247 s on 8 vCPUs (Intel Xeon).", "search for the step's paths with the learned potential PET-MAD and D3(BJ) (66 atoms): 941 s on 16 vCPUs (AMD EPYC).", "starts for a second search with the learned potential PET-MAD and D3(BJ) (66 atoms): 190 s on 8 vCPUs (Intel Xeon).", "searches for saddles and their ends with a learned potential, and not DFT, 6 runs (66 atoms): 7 to 64 s each on one shared H100.", "single points on a second search's paths with the learned potential PET-MAD and D3(BJ) (66 atoms): 25 s on 4 vCPUs (Intel Xeon).", "r²SCAN+rVV10 search for saddles and their ends in the DFT code, with the learned potential PET-MAD choosing the steps, 2 runs (66 atoms): 5,184 to 18,382 s each on 16 vCPUs (AMD EPYC 9755, Intel Xeon).", "r²SCAN+rVV10 relaxation of a molecule in the DFT code, with the learned potential PET-MAD choosing the steps, 2 runs (2 atoms): 68 to 77 s each on 8 vCPUs (AMD EPYC, Intel Xeon 6975P-C).", "r²SCAN+rVV10 single point of a molecule in the DFT code, with a search for lower electronic states, 2 runs (2 atoms): 66 to 149 s each on 8 vCPUs (AMD EPYC, Intel Xeon Platinum 8259CL).", "rev-vdW-DF2 single point of a molecule in the DFT code, with a search for lower electronic states (2 atoms): 54 s on 8 vCPUs (AMD EPYC).", "RPBE single point of a molecule in the DFT code, with a search for lower electronic states (2 atoms): 30 s on 8 vCPUs (AMD EPYC).", "rev-vdW-DF2 single point, with a search for lower electronic states, 2 runs (66 atoms): 241 to 445 s each on 16 vCPUs (AMD EPYC, Intel Xeon 6975P-C).", "RPBE single point, with a search for lower electronic states, 2 runs (66 atoms): 428 to 444 s each on 16 vCPUs (Intel Xeon 6975P-C).", "rev-vdW-DF2 single points on 3 structures in the DFT code, with a search for lower electronic states (66 atoms): 3,299 s on 16 vCPUs (Intel Xeon Platinum 8259CL).", "RPBE single points on 3 structures in the DFT code, with a search for lower electronic states (66 atoms): 1,754 s on 16 vCPUs (Intel Xeon 6975P-C).", "r²SCAN+rVV10 force constants by finite differences in the DFT code, 6 runs (64 to 66 atoms): 3,966 to 7,498 s each on 16 vCPUs (AMD EPYC 9755, Intel Xeon 6975P-C).", "r²SCAN+rVV10 force constants by finite differences in the DFT code (2 atoms): 135 s on 8 vCPUs (AMD EPYC).", "relaxations with a learned potential, and not DFT (66 atoms): 1 s on one shared H100.", "r²SCAN+rVV10 rough relaxation of a proposed saddle across its mode in the DFT code, with the learned potential PET-MAD choosing the steps, 4 runs (66 atoms): 1,010 to 1,357 s each on 16 vCPUs (AMD EPYC 9755).", "r²SCAN+rVV10 rough relaxation of a proposed minimum in the DFT code, with the learned potential PET-MAD choosing the steps, 3 runs (66 atoms): 1,064 to 1,185 s each on 16 vCPUs (AMD EPYC 9755).", "rev-vdW-DF2 single points on 5 structures in the DFT code, with a search for lower electronic states (66 atoms): 3,252 s on 16 vCPUs (AMD EPYC 9755).", "RPBE single points on 5 structures in the DFT code, with a search for lower electronic states (66 atoms): 4,540 s on 16 vCPUs (AMD EPYC 9755)."]}